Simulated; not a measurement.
{"series": "the vacancy at site 97 in a stack of amorphous HfO₂ on amorphous InGa₃Zn₂O₈, and in stacks made from the same glass, by the channel's share of In among In and Ga", "what_changes": "the channel's share of In among In and Ga, and with it the glass's own bonds and built-in field, as it rearranged when its cations were replaced. So a change between members is partly an accident of this small cell, and needn't have the sign of the mean over a film", "about": "These values are gathered from the members' own records, and the series may have further members that aren't given here. A pair of members is compared in the methods that have both. The methods disagree on it if two put it in opposite orders, each by more than any stated margin, and it's otherwise too close to tell if one is within that margin. Signs are counted likewise. A percentage is null where the mean size is within the margin. Agreement between methods doesn't show that they're right.", "quantities": [{"quantity": "the formation energy of charge +2, in eV, with atoms exchanged with their elements and the Fermi level at the valence edge that each member names", "methods_and_checks": ["Plane-wave PAW DFT, with waves that fade out about a cutoff of 510 eV and end at 561, the one k-point (¼, ¼, ¼) and 0.01 eV of Gaussian smearing. The meta-GGA r²SCAN and the screened hybrid HSE06 each relaxed all the atoms, at a fixed lattice. Each cell is a periodic stack of 200 to 350 atoms or so, and a charge's images are corrected for in a model of layered dielectrics. Each charge has the lowest form that a search found near that site with the charge kept at the defect. Where a level lies outside the stack's gap, one of its charges is only metastable, and may lie several eV over a form that gives its carrier to the bands. A layer's band edges are calculated apart, in the same functional on a k-mesh, and lined up by the potential at its inner atoms. They are the bulk material's, and lack a thin layer's confinement, though a monolayer's are those of the lone sheet. A crystal's have r²SCAN's shift from spin–orbit coupling, which nothing else has, and a glass's lie in the tails of its bands. Against 10 measured levels of dangling bonds at Si and SiC under SiO₂, HSE06 was 0.58 eV off on average (28% of the gap). That failed our check, as it did no better between like cases than predicting no change. On Si its +1/0 levels were on average 0.31 eV too low (28%), and its 0/−1 levels 0.13 eV too high (12%). On SiC those of a C adatom over a second-layer C, which may not be the measured centre, were 2.01 eV too high (62%). Against 46 measured levels of main-group defects in bulk crystals, placed in the middle of such stacks' channels, HSE06 gave a value for 43, and was 0.13 eV off on average (7% of the gap). That missed our marks, but beat predicting no change between like cases. Against 24 measured levels of transition metals placed likewise, HSE06 was 0.18 eV off on average (13% of the gap). That passed our check. Against 9 measured levels in insulators, which are less surely assigned, HSE06 gave a value for 7, and was 0.54 eV off on average (8% of the insulator's calculated gap), mostly too low. That missed our marks, but beat predicting no change between like cases. Against 36 measured valence offsets at insulators, HSE06 was 0.73 eV off on average (36% of their size), mostly too low. That missed our marks, but beat predicting no change between like cases. HSE06's isotropic hyperfine couplings were a median of 22% from 9 measured ones. That missed our marks, but beat predicting no change between like cases. No vacancy was annealed. An ionic glass can close up around an ionised one, so charge +2 may reach lower forms, which would raise its levels. In two bulk cells of amorphous IGZO, anneals gained 0.5 to 0.9 eV, though much of that may have been the glass's own ageing."], "members": [{"member": "25%: a vacancy of O, 3.4 Å into the amorphous HfO₂ from interface 1, amorphous InGa₃Zn₂O₈ under amorphous HfO₂ (at O97, which was bonded to four Hf), from the valence edge of amorphous InGa₃Zn₂O₈", "note": "A cell of twice the area moves HSE06's energy of charge +2 by -0.21 eV, so the values aren't converged to better than that. In a cell of twice the area, charge +2 relaxed to other bonds, which is part of its change there.", "HSE06": -3.84, "HISS": -4.81, "r²SCAN": -1.79}, {"member": "50%: a vacancy of O, 3.7 Å into the amorphous HfO₂ from interface 1, amorphous InGaZnO₄ under amorphous HfO₂ (at O97, which was bonded to four Hf), from the valence edge of amorphous InGaZnO₄", "HSE06": -3.41, "HISS": -4.39}, {"member": "75%: a vacancy of O, 3.3 Å into the amorphous HfO₂ from interface 1, amorphous In₃GaZn₂O₈ under amorphous HfO₂ (at O97, which was bonded to four Hf), from the valence edge of amorphous In₃GaZn₂O₈", "note": "In r²SCAN charge +2 lies 0.75 eV lower, by its relaxation alone, once the defect has moved to a site nearby, which isn't counted here. In HSE06 these atoms have left their sites in the clean stack, by up to 1.8 Å: in charge +2, Hf163. The energies and levels of such a charge include that rearrangement. In HSE06's charge +2 the atoms that have moved or rebonded reach nearly or right across the cell, so that form may need its own periodic images. ", "HSE06": -1.25, "HISS": -2.12, "r²SCAN": 0.91}]}]}